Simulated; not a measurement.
{"film": "amorphous Ga–Zn oxide (Ga:Zn = 1:5)", "defect": "an oxygen vacancy", "method": "Plane-wave PAW DFT in VASP 6.6.1, with the potentials In_d, Ga_d_GW, Zn, O and H, at 450 eV, in a periodic amorphous cell of about 72 metal atoms, made self-consistent at the one k-point (¼, ¼, ¼). Each run begins with a rough one in PBEsol, which in a charged cell gives a BRMIX warning, as it starts from neutral atoms. Every run is a single point at a structure that r²SCAN relaxed in our DFT code, in a cell that a learned potential had quenched. A defect's structure is a minimum from a search about one site. It needn't be the lowest there, nor its charge the stable one. The cell has one defect for about 100 O, and a uniform background cancels any charge. Its O are matched to the perfect film's by the least movement, which also names any vacant site, and a distance from the defect is from the nearest of that site and its H. r²SCAN and LAK are meta-GGAs, and HSE06 is a screened hybrid. A shift is a core electron's binding energy, as XPS sees it, less its element's mean in the perfect cell. An initial-state shift has no hole, and is that of the depth of r²SCAN's 1s level, for the metals too. A shift with the hole comes from the cost in total energy of taking an electron from one atom's O 1s, In 3d, Ga 2p or Zn 2p shell and out of the cell, while the valence electrons relax, without spin, and the atoms and the other core electrons are held. That cost less the 1s level's depth is set against its mean over eight O, or two atoms of that metal, drawn at random from the perfect cell, and the difference is added to the initial-state shift. A defect's cell is aligned with the perfect one on the levels of the half of the atoms that lie furthest from the defect. The atoms described are any hydroxyl's O, the nearest metal to any H on metal and, where electrons are trapped, the nearby metal or pair of metals whose spheres gain most s electrons in r²SCAN. Beside an H, those must also match the metals that hold the electrons in our DFT code. If that leaves no O or no metal, the most changed one is added, which is that within 4 Å whose 1s level the defect moves most, up or down. In, Ga and Zn count as bonded to O within 2.65, 2.35 and 2.5 Å, and to H within 2.45, 2.2 and 2.25, and H to O within 1.3.", "film's_making": "The film is modelled by 7 cubic, periodic and stoichiometric cells of 150 atoms, with no surface and no hydrogen of their own. A learned potential cooled each from a melt, at 30 K/ps from 1,900 to 700 K, at no pressure. Most compositions were cooled more slowly, but those like this one then tend to crystallise. 1 more of this film's cells was dropped for beginning to crystallise. r²SCAN relaxed the cells to zero pressure, though a cube keeps a shear stress of about 1 GPa, and aged them: it put a vacancy (neutral, and +2) or a proton at each O, or a hydride beside each metal atom, relaxed, undid that and relaxed again, and kept any form that was over 0.04 eV lower with no O–O or metal–metal bond. A wider search can still find lower ones. A sputtered or ALD film isn't made so, and its structure may differ.", "known_errors": "An initial-state shift can have the wrong sign beside a defect: in our first 450 or so defects, r²SCAN's hole added 0.4 to 1.0 eV at a hydroxyl, and took 0.3 to 1.0 eV from a metal with trapped electrons, 0.2 ± 0.1 from a hydride's metal and 0.1 ± 0.2 from an O beside a vacancy. Beside a charged defect that was alone, with no free carriers, the shifts would be roughly 0.2 eV higher for each positive charge and lower for each negative one, which can be 100% of them, and that isn't added. The few drawn atoms leave the zero of the shifts with a hole unsure by about 0.04 eV, or 8% of a shift of 0.5 eV. In five defects' cells, a cutoff of 600 eV or four k-points moved r²SCAN's shifts by at most 0.01 eV, or 2% of their mean size. Between gases, such shifts were within about 5% of those of PySCF with all electrons, though each metal had only two or three gases. No larger cell was tried, and no second code has repeated a film.", "lab_check": "Against hydroxyls' measured O 1s shifts in eight crystalline hydroxides and oxyhydroxides, r²SCAN's were 14% (0.16 eV) off on average, mostly too small, which passes our bar of 25%. LAK's and HSE06's were 12% off. In amorphous InGaZnO₄, ZnGa₂O₄ and ZnAl₂O₄, seven separations of O 1s from a metal's line, less the same in that metal's own oxide, were 92% (0.23 eV) off in r²SCAN, which misses that bar, though the sources themselves scatter by 0.1 to 0.3 eV. The shifts of metal–metal bonds in GaSe and InSe had the right sign and were 33% too small, but are too few for a test. No shift at a vacancy or a hydride was checked.", "series": "XPS shifts: oxygen vacancies in amorphous Ga–Zn oxide (Ga:Zn = 1:5)", "cell": {"name": "cell 3, site 146", "atoms_with_no_defect": "Ga12 Zn60 O78", "side_Å": 12.41, "film's_density_g/cm³": 5.27}, "charge": "+2", "metals_about_the_vacant_site_in_the_perfect_film": "GaZn3", "atoms_within_4_Å_of_the_defect_or_described_below,_by_their_numbers_in_this_cell,_xyz_in_Å": "the vacant site: 0.00 0.00 0.00; O 140: -0.94 1.16 -0.39; Zn 27: -0.81 -0.36 -1.57; Zn 66: -1.28 0.47 1.56; Zn 67: 1.90 -1.35 -0.27; O 104: 0.30 -2.09 -1.09; Ga 11: 0.43 2.44 -0.22; O 105: 0.18 -0.01 2.74; O 80: 1.74 1.88 -1.40; O 77: 0.92 2.43 1.52; Zn 35: 2.08 -0.15 2.42; O 101: 2.21 -1.98 1.48; O 98: 0.04 -0.22 -3.34; O 121: 2.88 -0.53 -1.66; O 100: -2.54 -1.07 -1.96; Zn 52: 1.71 0.71 -2.92; Zn 60: -2.82 2.05 -0.45; O 93: -2.71 1.79 1.53; O 146: -2.39 -0.75 2.76; Zn 25: -0.65 -3.66 -0.36; Zn 48: 0.59 -2.08 -3.09; O 86: 3.49 0.65 1.37; Zn 46: 3.63 1.10 -0.63; Zn 15: 0.41 1.87 3.38", "about_this_form": ["A wider search in r²SCAN has since found a lower form at this site and charge."], "atoms": [{"line": "O 1s of atom 140", "is": "the most changed O within 4 Å", "neighbours_(and_how_many_O_each_metal_has)": "Ga at 1.88 Å (4 O), Zn at 1.93 Å (4 O), Zn at 2.09 Å (4 O), Zn at 2.10 Å (4 O)", "from_the_defect_Å": 1.54, "in_the_perfect_film": "Ga at 1.86 Å (4 O), Zn at 2.00 Å (4 O), Zn at 2.01 Å (4 O), Zn at 2.16 Å (4 O)", "moved_from_there_Å": 1.32, "initial-state_shift_in_r²SCAN_eV": 0.72, "of_which_the_change_from_the_perfect_film_eV": 0.93, "shift_with_the_hole_eV": {"r²SCAN": 0.62, "LAK": 0.64, "HSE06": 0.66}}, {"line": "Zn 2p of atom 67", "is": "the most changed metal within 4 Å", "neighbours": "O at 1.88, 1.89 and 1.94 Å; nearest metal Zn at 2.80 Å", "from_the_defect_Å": 2.35, "in_the_perfect_film": "O at 1.95, 1.97, 1.98 and 1.99 Å; nearest metal Zn at 2.86 Å", "moved_from_there_Å": 0.41, "initial-state_shift_in_r²SCAN_eV": 1.16, "of_which_the_change_from_the_perfect_film_eV": 1.14, "shift_with_the_hole_eV": {"r²SCAN": 0.85, "LAK": 0.92, "HSE06": 0.94}}], "other_atoms_within_4_Å": {"columns": "the atom (and its neighbours), its distance from the defect in Å, its initial-state shift in r²SCAN, and the change in that from the perfect film, in eV", "rows": ["Zn 27 (4 O) 1.80 0.16 0.12", "Zn 66 (4 O) 2.07 0.28 0.28", "O 104 (Zn4) 2.38 0.56 0.65", "Ga 11 (4 O) 2.49 0.21 0.32", "O 105 (Zn4) 2.75 0.01 0.27", "O 80 (GaZn3) 2.92 -0.06 0.15", "O 77 (GaZn2) 3.02 -0.31 -0.08", "Zn 35 (4 O) 3.19 0.55 0.13", "O 101 (Zn4) 3.32 0.79 0.41", "O 98 (Zn4) 3.34 0.00 -0.04", "O 121 (Zn4) 3.37 0.23 0.41", "O 100 (Zn4) 3.39 0.14 -0.05", "Zn 52 (4 O) 3.46 0.02 0.04", "Zn 60 (4 O) 3.52 -0.03 0.25", "O 93 (Zn4) 3.59 -0.36 -0.23", "O 146 (Zn4) 3.72 -0.29 -0.05", "Zn 25 (4 O) 3.74 0.28 0.55", "Zn 48 (4 O) 3.78 0.29 0.30", "O 86 (Zn4) 3.81 0.12 0.13", "Zn 46 (5 O) 3.84 -0.09 0.17", "Zn 15 (4 O) 3.89 0.20 0.01"]}, "initial-state_shifts_in_r²SCAN_of_the_cell's_77_O": {"mean_change_from_the_perfect_film_of_the_12_within_4_Å_eV": 0.21, "greatest_eV": {"here": 1.06, "at_the_same_sites_in_the_perfect_film": 0.77}, "number_over_+0.8_eV": {"here": 1, "at_the_same_sites_in_the_perfect_film": 0}}, "rough_addition_to_the_shifts_beside_the_defect_if_it_were_alone,_with_no_background_or_free_carriers,_as_a_point_charge_in_the_film's_calculated_static_permittivity_eV": 0.49, "mean_seconds_for_one_hole_on_16_vCPUs,_with_the_last_two_starting_from_r²SCAN's_orbitals": {"the start in PBEsol": 202, "r²SCAN": 225, "LAK": 282, "HSE06": 2087}, "run_times": ["r²SCAN ground state, with core levels and field gradients, in VASP, 2 runs (149 to 150 atoms): 329 to 536 s each on 16 vCPUs (AMD EPYC).", "single points with a core hole in r²SCAN, then LAK, then HSE06, in VASP, 2 runs (149 atoms): 2,658 to 2,937 s each on 16 vCPUs (AMD EPYC).", "LAK ground state, with core levels and field gradients, in VASP (149 atoms): 605 s on 16 vCPUs (AMD EPYC).", "HSE06 ground state, with core levels and field gradients, in VASP (149 atoms): 2,470 s on 16 vCPUs (AMD EPYC)."]}